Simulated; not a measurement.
{"formula": "CaGa2Se4", "space_group": "Fddd", "property": "point defect", "of": {"defect": "Ga on Se's site", "site": ["Se", "32h", 0.0021, 0.0932, 0.2486]}, "method": {"name": "DD-RSH-CAM supercell at one k-point, with the atoms held where r²SCAN left them after a search in PBEsol, and corrected for its size", "program": "VASP 6.6.1, with our DFT code for the band gap and the permittivities, and pydefect 0.10.1 for the correction"}, "notes": ["The remaining notes are on the crystal's structure and ground state.", "The gap in r²SCAN is typically 20 to 30% too narrow, by our tests."], "caution": "Some of these results are doubtful; see the notes after them.", "structure": {"origin_choice": 2, "cell": {"a": 12.737, "b": 21.107, "c": 21.213}, "sites": [["Ca", "8a", 0.125, 0.125, 0.125], ["Ca", "8b", 0.125, 0.125, 0.625], ["Ca", "16g", 0.125, 0.125, 0.3729], ["Ga", "32h", 0.0848, 0.3044, 0.2497], ["Ga", "32h", 0.1237, 0.2612, 0.7506], ["Se", "32h", 0.0021, 0.0932, 0.2486], ["Se", "32h", 0.016, 0.083, 0.7514], ["Se", "32h", -0.0016, 0.2502, 0.1631], ["Se", "32h", 0.0016, 0.2501, 0.6636]], "relaxed_in": "r²SCAN", "starting_structure": "a measured one from the Crystallography Open Database"}, "values": {"host_band_gap_eV": 3.54, "stable_charges": [3, 2, 1, -1, -2, -3], "further_charges_may_be_stable": true, "transition_levels": [{"charges": "+3/+2", "above_valence_band_eV": 0.81, "below_conduction_band_eV": 2.72}, {"charges": "+2/+1", "above_valence_band_eV": 1.5, "below_conduction_band_eV": 2.03}, {"charges": "+1/-1", "above_valence_band_eV": 2.14, "below_conduction_band_eV": 1.39}, {"charges": "-1/-2", "above_valence_band_eV": 2.71, "below_conduction_band_eV": 0.82}, {"charges": "-2/-3", "above_valence_band_eV": 3.5, "below_conduction_band_eV": 0.03}]}, "ground_state": {"method": "r²SCAN", "program": "our DFT code", "energy_above_hull_meV_per_atom": 0, "magnetic_order": "none"}, "notes_on_the_results": {"notes": ["Charges from +3 to −3 were calculated, in a supercell of 56 atoms whose images lie 12.3 Å apart. There, at one mean-value k-point, away from Γ, VASP relaxed 24 defect structures with PBEsol, and then, with r²SCAN, the best at each charge that the defect held. A relaxation stops, often at its first step in the second functional, once it is predicted to gain under 4 meV more in the first or 8 meV in the second, and that gain is counted. One that runs out of steps may have up to 50 meV left. The size correction (after Kumagai and Oba) uses a static permittivity of 9.8 to 12.6 by axis. Of three sites it is on the one that is lowest at a charge of −3, by 0.45 and 0.56 eV in PBEsol. Its other charges were started only there, and on another site its levels may differ. Of the four sites that Se has, only three were calculated.", "VASP then ran DD-RSH-CAM on seven of the defect's structures and on the perfect cell, with the atoms held. Those are the states that were stable in r²SCAN or might become so, and the hybrid hasn't tested any other charge. The valence-band top is the perfect cell's highest level, moved by r²SCAN's step from its k-point to the true top, and the gap of 3.5 eV is DD-RSH-CAM's by our DFT code. DD-RSH-CAM's share of exact exchange falls from 100% at short range to 16% at long range, which is the inverse of the crystal's electronic permittivity, and is half way between at 0.4 Å.", "As the Fermi level rises through the gap, the defect's charge seems to go from +3 to +2, then +1, then −1, then −2, then −3. (+3/+2) lies 0.81 eV above the valence-band top and 2.72 eV below the conduction-band bottom. (+2/+1) lies 1.50 eV above the valence-band top and 2.03 eV below the conduction-band bottom. (+1/−1) lies 2.14 eV above the valence-band top and 1.39 eV below the conduction-band bottom. It takes more than one electron at once (negative U), and there the charge 0 lies 0.11 eV higher. (−1/−2) lies 2.71 eV above the valence-band top and 0.82 eV below the conduction-band bottom. (−2/−3) lies 3.50 eV above the valence-band top and 0.03 eV below the conduction-band bottom.", "Counting from the valence-band top, the study from r²SCAN's energies, in HSE06's gap of 3.0 eV, has (+3/+2) at 0.35 eV; (+2/+1) at 1.17 eV; (+1/−1) at 1.66 eV; (−1/−2) at 2.18 eV; (−2/−3) at 3.01 eV. That puts (+3/+2) 2.69 eV, (+2/+1) 1.86 eV, (+1/−1) 1.37 eV, (−1/−2) 0.85 eV and (−2/−3) 0.02 eV below HSE06's conduction-band bottom.", "At a charge of −3, it has 3 Ga at 2.36 to 2.44 Å and 1 Ca at 2.91 Å, where Se had 2 Ga at 2.38 to 2.43 Å and 2 Ca at 3.13 Å (of which 1 Ca is now 3.66 Å away), and lies 0.6 Å off the site, and one Ga atom has moved 1.4 Å towards the defect's site. At a charge of −2, with one unpaired electron and 55% of the atoms' spin on one Ga, it has 3 Ga at 2.36 to 2.43 Å and 2 Ca at 3.21 to 3.31 Å, where Se had 2 Ga at 2.38 to 2.43 Å and 2 Ca at 3.13 Å, and one Ga atom has moved 1.2 Å towards the defect's site. At a charge of −1, it has 2 Ga at 2.48 Å and 2 Ca at 3.08 to 3.30 Å, where Se had 2 Ga at 2.38 to 2.43 Å and 2 Ca at 3.13 Å, and lies 0.4 Å off the site, and one Ga atom has moved 0.8 Å off its site. At a charge of +1, it has 2 Se at 2.68 to 3.23 Å and 3 Ga at 2.73 to 3.01 Å, where Se had 2 Ga at 2.38 to 2.43 Å, 2 Ca at 3.13 Å and 1 Se at 3.41 Å (of which 2 Ca are now 3.34 to 3.54 Å away), and lies 1.1 Å off the site, and 2 Ga atoms have moved 0.6 to 0.7 Å off their sites. At a charge of +2, with one unpaired electron and 57% of the atoms' spin on two Ga, it has 2 Ga at 2.48 to 3.07 Å, 2 Se at 2.51 to 2.73 Å and 1 Ca at 3.30 Å, where Se had 2 Ga at 2.38 to 2.43 Å and 2 Ca at 3.13 Å (of which 1 Ca is now 4.35 Å away and 1 Ga is now 4.55 Å away), and lies 1.5 Å off the site, and 2 Ga atoms have moved 0.9 to 1.0 Å off their sites.", "That near the conduction-band bottom, and at so high a charge, (−2/−3) may not lie in the gap at all, given the error of the correction for the cell's size.", "No charge more positive than +3 was calculated, though it may reach one, so a level may be missing. Only the nearest neighbours are listed, so longer bonds may be left out.", "The study in r²SCAN has these doubts, which the hybrid hasn't tested. A separate search, for the crystal's doping limits, found this defect lower, with a formation energy at the valence-band top of 0.06 eV at a charge of +3, 1.36 eV at +1 and 5.07 eV at −1, though perhaps on another site. So a stable charge or a level may be missing or wrong here.", "The remaining notes are on the crystal's structure and ground state.", "An estimate puts this formula's other structure higher. It rests on a stored DFT result in our DFT code's r²SCAN+rVV10, shifted by a fit to the scale of our DFT code's r²SCAN. Only the shift depends on a structure that a learned potential relaxed."], "on_the_method": {"known_error": "This sort of defect wasn't checked systematically, but donors' levels deeper than 0.1 eV were 0.4 eV from measured ones on average, and anion vacancies' 0.2 eV."}}, "run_times": {"this_property": ["Our DFT code, r²SCAN DFPT permittivity and Born charges with their ground state (56 atoms, 16 k-points, further k-points of its own for the field's response): 1.9 min on 16 vCPUs (AMD EPYC).", "Our DFT code, RPA@r²SCAN dielectric matrix at one q-point with its ground state (56 atoms, 1 k-point, 5,948 empty bands, 100 eV screening cutoff): 11 min on 16 vCPUs (AMD EPYC).", "Our DFT code, DD-RSH-CAM single point (56 atoms, 4 k-points): 12 min on 32 vCPUs (Intel Xeon).", "Our DFT code, DD-RSH-CAM's screened stand-in single point with band energies (56 atoms, 4 k-points, bands at 3 k-points): 15 min on 32 vCPUs (Intel Xeon).", "Our DFT code, r²SCAN single point (56 atoms, 2×2×2 k-mesh): 39 s on 4 vCPUs (AMD EPYC).", "Our DFT code, HSE06 single point with band energies (56 atoms, 4 k-points, bands at 3 k-points): 15 min on 32 vCPUs (AMD EPYC).", "Our DFT code, r²SCAN single point with band energies (56 atoms, 3×3×3 k-mesh, bands at 4 k-points): 35 s on 16 vCPUs (AMD EPYC).", "Our DFT code, r²SCAN DFPT Γ-point phonons, permittivity and Born charges with their ground state (56 atoms, 16 k-points, further k-points of its own for the field's response): 9.6 min on 16 vCPUs (AMD EPYC).", "pydefect, finite-size charge corrections, 33 runs: 2 to 5 s each on 4 vCPUs, summing to 89 s.", "Its runs, timed or not, include those on the perfect crystal, and the semilocal search for the defect's structures."]}}